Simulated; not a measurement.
{"defect": "Si in place of Hf", "place": "0.2 Å into the amorphous SiO₂ from interface 3, the second interface of SiO₂ with HfO₂", "stack": "HfO₂/SiO₂ on Si(001)", "series": ["Si on the Hf site of amorphous HfO₂ in a stack of HfO₂/SiO₂ on Si(001), by its depth at interface 3, the second interface of SiO₂ with HfO₂"], "model": "The clean cell has 289 atoms and is 10.9 × 10.9 Å in the plane. It repeats 16 Å of Si, 6 Å of amorphous SiO₂, 10 Å of amorphous HfO₂ and 6 Å of amorphous SiO₂, with no vacuum. The cell is a periodic stack of 16 Å of Si(001), at its own r²SCAN lattice in the plane, and 10 Å of amorphous HfO₂, of about 9.5 g/cm³, with 6 Å of amorphous SiO₂ between them on each side. The channel's two faces have 24 Si–O and 4 Si–H bonds, and 2 Si–Si between their own atoms. The film has just enough oxygen to close every shell. The learned potentials NEP89 and PET-MAD melted the film and cooled it over about 160 ps, with restraints that kept the faces' chosen bonds, the layers and a small dipole, and kept it from crystallising. It was chosen from several such quenches for a clean gap and a weak field in the channel, in r²SCAN. r²SCAN made and undid 24 defects in it, to let it settle, and relaxed its atoms and its period. A real interface has many local structures, and this is only one model.", "method": "Plane-wave PAW DFT in our DFT code, with waves that fade out about a cutoff of 510 eV and end at 561, the one k-point (¼, ¼, ¼) and 0.01 eV of Gaussian smearing. The meta-GGA r²SCAN and the screened hybrid HSE06 each relaxed all the atoms, at a fixed lattice. The learned potential PET-MAD, which knows no charge, relaxed 48 starts near this site and proposed 21 forms. Rough neutral single points, and then the relaxed states' orbitals, suggested which charges could be stable with the Fermi level between about -1.6 and 2.7 eV on HSE06's scale below. No charge past ±4 was tried, nor past ±2 in a cell that differs from the clean one only by an O atom or an added H. r²SCAN relaxed the likeliest forms, and some that were built by rule, with the charge 0, −1 or −2. In each charge that it held, it also relaxed any new form among the lowest two that another learned potential found from those forms and 32 or more distortions. That search had two rounds, whose starts and forms are counted together, repeats included. The second had more and other distortions, and handed up to twice as many forms to r²SCAN. HSE06 relaxed the lowest of them and further starts, with the charge 0 or −1. Each charge's lowest state was then solved again, in every functional, with a free spin and a search for lower electronic states. A charge counts only if it stays at the defect. Its periodic images are removed by this study's own solution of Komsa and Pasquarello's model, with a Gaussian charge and a fitted dipole between layers of calculated permittivity, lined up at the far atoms. As a check, HSE06 relaxed each state again in a cell of twice the area, without that search. A layer's band edges are calculated apart, in the same functional on a k-mesh, and lined up by the potential at its inner atoms. They are the bulk material's, and lack a thin layer's confinement, though a monolayer's are those of the lone sheet. A crystal's have r²SCAN's shift from spin–orbit coupling, which nothing else has, and a glass's lie in the tails of its bands. No energy has vibrations or temperature.", "known_errors": "Against 10 measured levels of dangling bonds at Si and SiC under SiO₂, HSE06 was 0.58 eV off on average (28% of the gap). That failed our check, as it did no better between like cases than predicting no change. On Si its +1/0 levels were on average 0.31 eV too low (28%), and its 0/−1 levels 0.13 eV too high (12%). On SiC those of a C adatom over a second-layer C, which may not be the measured centre, were 2.01 eV too high (62%). Against 46 measured levels of main-group defects in bulk crystals, placed in the middle of such stacks' channels, HSE06 gave a value for 43, and was 0.13 eV off on average (7% of the gap). That missed our marks, but beat predicting no change between like cases. Against 24 measured levels of transition metals placed likewise, HSE06 was 0.18 eV off on average (13% of the gap). That passed our check. Against 9 measured levels in insulators, which are less surely assigned, HSE06 gave a value for 7, and was 0.54 eV off on average (8% of the insulator's calculated gap), mostly too low. That missed our marks, but beat predicting no change between like cases. Against 36 measured valence offsets at insulators, HSE06 was 0.73 eV off on average (36% of their size), mostly too low. That missed our marks, but beat predicting no change between like cases. HSE06's isotropic hyperfine couplings were a median of 22% from 9 measured ones. That missed our marks, but beat predicting no change between like cases. This stack's HSE06 barrier for holes from Si into amorphous SiO₂, as a mean over its interfaces, is 0.61 eV (14%) under the median of 4 laboratories' measurements. This stack's HSE06 barrier for holes from amorphous HfO₂ into amorphous SiO₂, as a mean over its interfaces, is 0.54 eV (53%) under the median of 2 laboratories' measurements. This stack's HSE06 barrier for electrons from the valence edge of Si into amorphous SiO₂, as a mean over its interfaces, is 0.63 eV (15%) under the median of 2 laboratories' measurements. A 4×4 k-mesh moved r²SCAN's formation energies of seven defects by up to 0.03 eV (about 1%) in a stack on Si that is 12 Å wide, and a Si vacancy's by 0.18 eV (about 5%) in one of 11 Å. The search for forms had one round unless the method says two, and it can miss a lower one, above all in a glass. After one round, a harder search put some charge over 0.1 eV lower in r²SCAN in 18 of 70 random defects, by 0.55 eV on average (19% of those formation energies) and up to 1.3. After two, a third round did so in 8 of 50 others, by 0.47 eV on average (23% of those formation energies) and up to 1.0. A state with fewer than two unpaired electrons had our DFT code's light search for lower electronic states, and its standard one lowered none of 180 such states. In 139 defects, VASP's r²SCAN levels on the same structures differed by 0.02 eV on average (0.8% of the first layer's HSE06 gap).", "notes": ["None of the other charges that were tried gave HSE06 a deep level in that range. This cell can't show a shallow level.", "The defect may have further levels in its own layer's wider gap, since a charge whose orbital lies in the bands of Si can't be kept on it here."], "conventions": "Edges, levels and orbitals count from each functional's own valence edge of Si, where that layer comes nearest to the defect. A formation energy has the Fermi level there, and exchanges atoms with Si and hcp Hf. A solid element has its r²SCAN structure, a dense k-mesh, and no spin unless it's Cr, Mn, Fe, Co or Ni. A hybrid's energy for a metal is a doubtful zero, as the program often warned there of an unstable state, and its search lowered Co and Ni by 0.1 to 0.3 eV an atom. Atoms keep their numbers in the clean stack. The near atoms' places count from the defect's centre, with z across the layers. Each is at its periodic image nearest that, so a bond may cross the cell's edge. An IAO charge is an atom's charge in our DFT code's intrinsic atomic orbitals.", "the_site_in_the_clean_stack_in_HSE06": {"atoms": [{"atom": "Hf170", "bonds_angstrom": ["O 1.983", "O 1.989", "O 2.053", "O 2.107", "O 2.229", "O 2.233"], "iao_charge": 1.63}]}, "band_edges_eV": {"HSE06": {"Si": {"valence": 0.0, "conduction": 1.13}, "amorphous HfO₂": {"valence": -3.22, "conduction": 2.34}, "amorphous SiO₂": {"valence": -3.85, "conduction": 3.62}}, "HISS": {"Si": {"valence": 0.0, "conduction": 1.41}, "amorphous HfO₂": {"valence": -3.63, "conduction": 2.73}, "amorphous SiO₂": {"valence": -4.37, "conduction": 4.17}}, "TASK": {"Si": {"valence": 0.0, "conduction": 1.0}, "amorphous HfO₂": {"valence": -2.97, "conduction": 2.35}, "amorphous SiO₂": {"valence": -3.62, "conduction": 4.87}}, "r²SCAN": {"Si": {"valence": 0.0, "conduction": 0.76}, "amorphous HfO₂": {"valence": -2.72, "conduction": 1.73}, "amorphous SiO₂": {"valence": -3.27, "conduction": 3.1}}, "G₀W₀ from HSE06, in the bulk crystal, on HSE06's scale, with no like correction to the defect's levels": {"known_error": "G₀W₀'s edges aren't shown to be better than the hybrids'. It has no vertex terms or vibrations, its gap of Si is 1.41 eV, or 26% over the 1.12 measured at room temperature, and a start from r²SCAN made seven crystals' gaps 6 to 15% narrower.", "Si": {"valence": -0.55, "conduction": 0.86}}}, "lowest held charges as the Fermi level rises through the gap of Si": {"HSE06": ["0"], "HISS": ["0"], "TASK": ["0"], "r²SCAN": ["0"]}, "charge_states": [{"charge": "0", "formation_energy_eV": {"HSE06": 3.42, "HISS": 3.58, "r²SCAN": 3.54}, "in_HSE06": {"net_spin_moment_mu_B": 0, "atoms": [{"atom": "Si290", "bonds_angstrom": {"O162": 1.619, "O207": 1.627, "O171": 1.636, "O186": 1.661}, "bond_angles_degrees": [99.1, 104.6, 108.5, 111.4, 111.9, 119.8], "iao_charge": 1.8}, {"atom": "O186", "bonds_angstrom": {"Si222": 1.617, "Si290": 1.661}, "bond_angles_degrees": [150.2], "iao_charge": -0.9, "iao_charge_in_the_clean_stack": -0.85}, {"atom": "Hf278", "bonds_angstrom": {"O184": 1.942, "O157": 1.975, "O235": 2.091, "O226": 2.127, "O145": 2.166, "O191": 2.167}, "iao_charge": 1.6, "iao_charge_in_the_clean_stack": 1.61}], "new_bonds_angstrom": {"O162–Si290": 1.62, "O171–Si290": 1.64, "O186–Si290": 1.66, "O207–Si290": 1.63}, "broken_bonds_angstrom": {"O186–Hf278": 3.13}, "largest_move_of_a_host_atom_angstrom": {"within 5 Å": 0.78, "beyond": 0.41}, "included_correction_for_periodic_images_eV": 0.0, "near_atoms_angstrom": {"Si290": [0.0, 0.0, 0.0], "O162": [-1.62, 0.07, -0.02], "O207": [0.66, 0.81, -1.25], "O171": [0.42, 0.66, 1.44], "O186": [0.19, -1.65, 0.11], "Si154": [0.04, 0.15, 2.93], "O184": [2.87, -0.93, -0.3], "O248": [0.54, -1.5, -2.6], "O147": [-0.87, 3.0, -0.11], "Si166": [-3.07, 0.54, -0.42], "Si222": [-0.1, -3.13, -0.47], "O177": [-1.44, -0.53, 2.86], "Hf287": [1.02, 0.3, -3.27], "O180": [1.14, -0.95, 3.32], "O187": [3.31, 1.75, 0.27], "O240": [-3.26, 0.24, -1.98], "Hf206": [0.12, 3.4, -1.8], "O191": [1.34, -3.83, -0.75], "Hf278": [3.08, -2.83, 0.06], "O157": [2.52, -2.76, 1.95], "O226": [3.48, -3.09, -2.01], "O145": [5.04, -2.12, 0.67], "O235": [3.64, -4.82, -0.23]}}, "change of HSE06's formation energy in a cell of twice the area, eV": -0.06, "higher_forms_without_the_electronic_search": {"HSE06": [{"eV_higher": 0.13, "net_spin_moment_mu_B": 0, "new_bonds_angstrom": {"Hf126–O207": 2.04, "O162–Si290": 1.6, "O171–Si290": 1.64, "O186–Si290": 1.64, "Hf204–O227": 2.16, "O248–Si290": 1.61}, "broken_bonds_angstrom": {"Hf150–O248": 3.46, "O186–Hf278": 3.19, "O227–Hf287": 3.17}}], "r²SCAN": [{"eV_higher": 0.15, "net_spin_moment_mu_B": 0, "new_bonds_angstrom": {"O147–Si290": 1.71, "O162–Si290": 1.61, "O171–Si290": 1.6, "O207–Si290": 1.62}, "broken_bonds_angstrom": {"Hf150–O261": 2.88}}, {"eV_higher": 0.65, "net_spin_moment_mu_B": 0, "new_bonds_angstrom": {"O162–Si290": 1.68, "O171–Si290": 1.71, "O184–Si290": 2.07, "O186–Si290": 1.86, "O207–Si290": 1.74, "O248–Si290": 2.01}, "broken_bonds_angstrom": {"O192–Hf266": 3.03}}]}}], "to_add_to_HSE06's_formation_energies_eV": {"with Hf from amorphous HfO₂ that is in equilibrium with the element O": -10.39, "with Si from amorphous SiO₂ that is in equilibrium with the element O": 8.58}, "charges_tried_and_not_held": {"HSE06": {"−1": "an electron lay in the stack's own empty states, wholly or in part"}, "r²SCAN": {"−1": "an electron lay in the stack's own empty states, wholly or in part", "−2": "an electron lay in the stack's own empty states, wholly or in part"}}, "agreement_of_the_functionals": {"formation_energies_of_one_sign": "1 of 1"}, "run_times": ["r²SCAN relaxation in our DFT code, 11 runs (289 atoms): 156 to 2,189 s each on 16 vCPUs (AMD EPYC, AMD EPYC 9755, Intel Xeon).", "search of the defect's forms with the learned potential PET-MAD, 2 runs (289 atoms): 293 to 502 s each on 16 vCPUs (AMD EPYC).", "r²SCAN single point with a search for lower states in our DFT code, 2 runs (289 atoms): 184 to 235 s each on 32 vCPUs (AMD EPYC).", "r²SCAN rough single points on the proposed forms in our DFT code, 4 runs (289 atoms): 122 to 335 s each on 16 vCPUs (AMD EPYC, Intel Xeon).", "relaxations with a learned potential, and not DFT, 2 runs (289 atoms): 7 to 12 s each on one shared H100.", "HSE06 relaxation in our DFT code, 5 runs (289 atoms): 481 to 4,817 s each on 32 vCPUs (AMD EPYC, AMD EPYC 9755, Intel Xeon).", "HSE06 single point with a search for lower states in our DFT code, 2 runs (289 atoms): 73 to 74 s each on one H100.", "HISS single point with a search for lower states in our DFT code (289 atoms): 94 s on one H100.", "HISS single point with a search for lower states in our DFT code (289 atoms): 100 s on one H200.", "TASK single point with a search for lower states in our DFT code (289 atoms): 19 s on one H100.", "TASK single point with a search for lower states in our DFT code (289 atoms): 215 s on 32 vCPUs (AMD EPYC).", "r²SCAN relaxation in our DFT code (289 atoms): 15 s on one H100.", "HSE06 relaxation in our DFT code (578 atoms): 81 s on one H200.", "HSE06 relaxation in our DFT code (578 atoms): 77 s on one H100."]}